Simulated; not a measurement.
{"formula": "RbCuUS4", "space_group": "P-1", "property": "refractive index and optical absorption", "method": {"name": "r²SCAN by independent particles, moved to HSE06's gap, without excitons, local fields, phonons or spin–orbit coupling", "program": "dft", "known_error": "We have no test on magnets, and in our tests on 54 other crystals with direct gaps over 1.2 eV, it missed the refractive index measured below the gap by 3% on average."}, "notes": ["Spin–orbit coupling, which is left out, splits a partly filled f shell, and may change the gap and this spectrum markedly.", "The onsets share the error of HSE06's gap. We have no test on such magnets, and in our tests on four magnetic dioxides of actinides HSE06 missed the measured gap by 0.3 eV on average.", "Coordinates of k are in the reciprocal axes of the conventional cell.", "The remaining notes are on the crystal's structure and ground state.", "A partly filled 5f shell has several states in r²SCAN, and a calculation can end in one that is up to 0.1 eV per atom above the lowest, with another gap and another ranking of the magnetic orders. An order of the 5f electrons can distort a crystal far more here than it really does: in our tests it strained a cubic one by 3.5%.", "The ground state's moments on uranium are the spins alone, without the orbital moments that spin–orbit coupling brings. The real moments on uranium, and their order, may be quite different, or they may vanish.", "r²SCAN puts the filled 5f levels of uranium too high and the empty ones too low, so the real gap may be much wider than r²SCAN's.", "With spin–orbit coupling a gap in r²SCAN is usually too narrow, so it needn't be nearer the real one than the gap without.", "r²SCAN can choose the wrong magnetic order, or give one to a crystal that really has none."], "caution": "The crystal's structure or ground state is in some doubt; see the notes after the results.", "structure": {"cell": {"a": 6.696, "b": 9.184, "c": 11.836, "alpha": 89.83, "beta": 83.75, "gamma": 70.53}, "sites": [["Rb", "2i", 0.2299, 0.0557, 0.1313], ["Rb", "2i", 0.2543, 0.0408, 0.612], ["Cu", "2i", 0.1977, 0.3605, 0.3702], ["Cu", "2i", 0.3044, 0.3167, 0.8846], ["U", "2i", 0.188, 0.5774, 0.125], ["U", "2i", 0.2957, 0.534, 0.6607], ["S", "2i", 0.0042, 0.4011, 0.6618], ["S", "2i", 0.0075, 0.7864, 0.6185], ["S", "2i", 0.0957, 0.5711, 0.8858], ["S", "2i", 0.1024, 0.162, 0.882], ["S", "2i", 0.4145, 0.7089, 0.2462], ["S", "2i", 0.4591, 0.3336, 0.4764], ["S", "2i", 0.4767, 0.3106, 0.2104], ["S", "2i", 0.4791, 0.6977, 0.9737]], "relaxed_in": "r²SCAN", "starting_structure": "a calculated one from the Alexandria database"}, "values": {"refractive_index_at_long_wavelengths": 2.83, "electronic_permittivity": 8.03, "refractive_index_at_589_nm": 3.27, "refractive_index_at_589_nm_by_polarisation": {"at 32° from b": 2.71, "at 15° from c": 3.46, "at 9° from a": 3.63}, "birefringence_at_long_wavelengths": 0.698, "birefringence_at_589_nm": 0.917, "abbe_number": null, "onset_of_direct_absorption_at_1_per_μm_eV": 1.53, "onset_above_band_gap_eV": 0.09, "onset_of_direct_absorption_at_10_per_μm_eV": 1.75, "direct_absorption_at_589_nm_per_μm": 19, "efficiency_of_an_ideal_solar_cell_0.5_μm_thick_by_direct_absorption_percent": 29.4}, "ground_state": {"method": "r²SCAN", "program": "dft", "energy_above_hull_meV_per_atom": 45, "magnetic_order": "ferrimagnetic", "kind_of_order_is_decided_in_this_method": false}, "notes_on_the_results": {"notes": ["Every transition is moved up by 0.87 eV, which makes the least direct gap 1.50 eV, as in HSE06. The band gap in HSE06 is 1.44 eV, and without a phonon or the flip of a spin nothing is absorbed between the two.", "The transition across r²SCAN's least direct gap, at a point near k = (0.18, −0.09, 0.04), is forbidden or nearly so: its Kane energy 2|p|²/m is under 0.01 eV. The first transition at that point whose mean Kane energy is 1 eV or more lies 2.74 eV higher.", "Some polarisation reaches 1 per μm at 1.51 eV, and at 1.68 eV all of them do, a spread of 0.18 eV. The first polarisation lies at 15° from c and the last nearly perpendicular to the ac plane, 89° apart.", "Up to 8 eV, the mean ε₂, smoothed by 0.1 eV, has a peak of 7.6 at 2.4 eV.", "Light of 589 nm lies above the direct gap, so the index there is the real part of a complex one, which we haven't tested and which can change fast with the wavelength. The mean index doesn't rise from 656 nm to 486, where it is 3.37 and 2.84, so it has no Abbe number.", "Sunlight (AM1.5G) offers 31.4 mA/cm² above the band gap of 1.44 eV, of which a film 500 nm thick on a mirror, with no reflection at its front, absorbs 28.1 by direct transitions. With only the radiative loss of a perfect absorber with that gap, a film's efficiency would be 29.4%. That is as uncertain as the absorption near the edge.", "The shift exceeds the gap that it corrects, so the strength of the absorption near the edge is uncertain. Where that absorption is strong, the index is uncertain too, even at long wavelengths. In a magnet one shift for all transitions is crude, and those within an ion's own shell, which colour many such crystals, are missing. Local fields, which are strong in a molecule or a molecular ion, would lower the index most along its bonds, and can halve the birefringence. With uranium, spin–orbit coupling could lower the edge by anything from almost nothing to about 1.2 eV, and no value from this spectrum is corrected for that. If p, d or f levels of uranium form a band edge, spin–orbit coupling mixes them, which can brighten a weak or forbidden transition, though not one that parity forbids, and can shrink the spread between polarisations. r²SCAN misplaces the f levels of uranium, so the transitions from or to them are unreliable.", "The remaining notes are on the crystal's structure and ground state.", "The crystal's relaxation began in space group P2_1/m with 14 atoms in the primitive cell, and didn't keep that symmetry.", "Its opposed U moments are equal, as in an antiferromagnet, and it counts as ferrimagnetic only because no symmetry relates their sites.", "Against the structure on which the magnetic orders were first compared, the lowest one's relaxation strains the crystal by up to 6.1% and shifts atoms by up to 0.55 Å.", "Relaxed from the crystal's structure, a start with parallel spins ends as low or lower, so the magnetic order is in doubt.", "The ground state's band edges weren't searched for again with spin–orbit coupling, so its gap with that may be too wide."]}, "run_times": {"this_property": ["HSE06 single point with band energies, 2 runs (28 atoms, 12 k-points, bands at 12 k-points, spin-polarised): 41 to 44 min each on 32 vCPUs (Intel Xeon).", "PBEsol+U single point, with its SCF unconverged (28 atoms, 6 k-points, spin-polarised): 5.2 min on 4 vCPUs (Intel Xeon).", "PBEsol+U single point, 2 runs (28 atoms, 6 k-points, spin-polarised): 96 s to 18 min each on 4 vCPUs (Intel Xeon).", "PBEsol+U search for the lowest filling of the orbitals (28 atoms, 6 k-points, spin-polarised, light settings): 13 min on 4 vCPUs (Intel Xeon).", "r²SCAN single point with independent-particle optics, with its SCF unconverged, 2 runs (28 atoms, 72 k-points, spin-polarised): 9.8 min (1 k-point for the optics, 90 empty bands) and 16 min (173 empty bands) on 16 vCPUs (Intel Xeon).", "r²SCAN single point with independent-particle optics, 2 runs (28 atoms, 72 k-points, spin-polarised): 13 min (1 k-point for the optics, 90 empty bands) and 81 min (173 empty bands, k·p interpolation between the k-points) on 32 vCPUs (Intel Xeon).", "Together these used 105 vCPU-hours."]}}